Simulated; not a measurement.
{"formula": "BaLaAuTeSe2", "space_group": "Cmcm", "property": "point defect", "of": {"defect": "Mg on La's site"}, "method": {"name": "HSE06 supercell at one k-point, with the atoms held where r²SCAN+rVV10 left them after a search in PBEsol, and corrected for its size", "program": "VASP 6.6.1, with our DFT code for the band gap and the permittivities, and pydefect 0.10.1 for the correction"}, "notes": ["Charges from +1 to −1 were calculated, in a supercell of 48 atoms whose images lie 9.8 Å apart. There, at one mean-value k-point, away from Γ, VASP relaxed ten defect structures with PBEsol, and then, with r²SCAN+rVV10, the best at each charge that the defect held. A relaxation stops, often at its first step in the second functional, once it is predicted to gain under 4 meV more in the first or 8 meV in the second, and that gain is counted. One that runs out of steps may have up to 50 meV left. The size correction (after Kumagai and Oba) uses a static permittivity of 12.3 to 19.6 by axis.", "Only the nearest neighbours are listed, so longer bonds may be left out.", "A shallow level's depth isn't the hybrid's own, since the model takes its mass and permittivity from the study in r²SCAN.", "The remaining notes are on the crystal's structure and ground state.", "The gap in r²SCAN+rVV10 is typically 20 to 30% too narrow, by our tests."], "caution": "Some of these results are doubtful; see the notes after them.", "values": {"host_band_gap_eV": 1.76, "stable_charges": [0, -1], "transition_levels": [{"charges": "0/-1", "above_valence_band_eV": 0.03, "below_conduction_band_eV": 1.74, "kind": "shallow acceptor"}]}, "structure": {"cell": {"a": 4.371, "b": 14.642, "c": 11.563}, "sites": [["Ba", "4c", 0, 0.2272, 0.25], ["La", "4a", 0, 0, 0], ["Au", "4c", 0, 0.5272, 0.25], ["Te", "4c", 0, 0.9084, 0.25], ["Se", "8f", 0, 0.3656, 0.5664]], "relaxed_in": "r²SCAN+rVV10", "starting_structure": "a calculated one from the Open Quantum Materials Database"}, "ground_state": {"method": "r²SCAN+rVV10", "program": "our DFT code", "energy_above_hull_meV_per_atom": 62, "magnetic_order": "none"}, "notes_on_the_results": {"notes": ["VASP then ran HSE06 on two of the defect's structures and on the perfect cell, with the atoms held. Those are the states that were stable in r²SCAN or might become so, and the hybrid hasn't tested any other charge. The valence-band top is the perfect cell's highest level, moved by r²SCAN's step from its k-point to the true top, and the gap of 1.8 eV is HSE06's by our DFT code. These values leave out spin–orbit coupling, which narrows the ground state's gap by 0.08 eV.", "As the Fermi level rises through the gap, the defect's charge goes from 0 to −1. (0/−1) is shallow: no deeper state of its hole was found, and a hydrogen-like model with a calculated band mass of 0.5 free-electron masses binds it by roughly 0.027 eV. No positive state was found to be stable in the gap.", "Counting from the valence-band top, the study from r²SCAN+rVV10's energies, in the same gap, has (0/−1) shallow, about 0.027 eV from the valence-band top by a hydrogen-like model.", "At a charge of −1, it has 4 Se at 2.90 to 2.97 Å, 2 Te at 2.93 Å and 4 Au at 3.80 to 3.84 Å, where La had 4 Se at 3.04 Å, 2 Te at 3.19 Å and 4 Au at 3.65 Å.", "In HSE06 some of the charge is in a band at a charge of 0, so that state is left out.", "Much of the conduction-band bottom lies on La, whose 4f levels r²SCAN+rVV10 misplaces, so the defect's levels are less sure than usual.", "These further numbers aren't settled. A state at a charge of 0 isn't counted, since some of the charge is in a band. If it is counted, then by HSE06's own states, at 0 and −1, (0/−1) lies 0.21 eV above the valence-band top. The energy of so spread a hole depends on the cell. At its one k-point, the perfect crystal's highest filled level lies 0.10 eV below the valence-band top, and the hole gains up to 0.09 eV by exchange with itself."], "on_the_method": {"known_error": "Only two deep acceptors' levels were checked, which were 0.06 and 0.13 eV deeper than measured."}}, "run_times": {"this_property": ["Our DFT code, r²SCAN single point, 2 runs (12 atoms): 12 s (24 k-points) and 22 s (120 k-points) on 4 vCPUs (AMD EPYC).", "Our DFT code, r²SCAN single point with band energies (12 atoms, 24 k-points, bands at 57 k-points): 11 s on 16 vCPUs (AMD EPYC).", "Our DFT code, r²SCAN single point with band energies (12 atoms, 24 k-points, bands at 12 k-points): 21 s on 4 vCPUs (AMD EPYC).", "Our DFT code, HSE06 single point with band energies (12 atoms, 48 k-points, bands at 1 k-point): 3.9 min on 16 vCPUs (AMD EPYC).", "Our DFT code, r²SCAN single point with band energies (12 atoms, 81 k-points, bands at 4 k-points): 19 s on 4 vCPUs (AMD EPYC).", "Our DFT code, r²SCAN DFPT Γ-point phonons, permittivity and Born charges with their ground state (12 atoms, 80 k-points, further k-points of its own for the field's response): 1.8 min on 16 vCPUs (AMD EPYC).", "pydefect, finite-size charge corrections, 13 runs: 2 to 5 s each on 4 vCPUs, summing to 35 s.", "Its runs, timed or not, include those on the perfect crystal, and the semilocal search for the defect's structures."]}}